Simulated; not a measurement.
{"formula": "InGa3N4", "space_group": "P-43m", "property": "lattice thermal conductivity", "of": {"temperature_K": 300}, "method": {"name": "the phonons' Boltzmann equation with three-phonon, four-phonon and isotope scattering, and wave-like tunnelling between branches, on forces from r²SCAN", "program": "The DFT code, phono3py 4.13 and FourPhonon 1.3, with our own scripts for the force constants", "known_error": "In our test of r²SCAN near 300 K on 44 crystals that are bonded in three dimensions, it lay typically 13% above single crystals' measured values and 50% above polycrystals', and one in ten was off by a factor of 2."}, "notes": ["In and Ga are ordered here on sites with like surroundings, over which a real sample may mix them at random. The conductivity is the ordered model's. Scattering by disorder is left out, so the disordered alloy's may be several times lower, above all where it mixes unlike masses.", "The conductivity is a mean over directions, for the perfect lattice as it is at 0 K, whether or not that survives to this temperature.", "The force constants were fitted to the forces in 78 randomly displaced supercells, with Born charges found by perturbation theory with r²SCAN.", "The strongest bonds set the cubic forces' share, which says little of a loosely held atom.", "The carriers' medians are weighted by the heat that each mode carries, and that of the free path needn't be the product of the other two. These medians follow whichever modes still carry the heat, so more scattering can raise them.", "Branches are counted from the lowest at each wavevector.", "The phonons' mesh has 1,331 wavevectors, and a listed mode's share of the heat is that of all its equivalent wavevectors together. The modes nearest Γ also stand for the longer waves that the mesh misses, so their shares, and those of the lowest frequencies, depend on the mesh.", "The grains' walls are taken to scatter every phonon.", "Wavevectors q are in the reciprocal axes of the conventional cell.", "The remaining notes are on the crystal's structure and ground state.", "The gap in r²SCAN is typically 20 to 30% too narrow, by our tests."], "structure": {"cell": {"a": 4.623}, "sites": [["In", "1a", 0, 0, 0], ["Ga", "3c", 0, 0.5, 0.5], ["N", "4e", 0.2645, 0.2645, 0.2645]], "relaxed_in": "r²SCAN", "starting_structure": "a calculated one from the Alexandria database"}, "values": {"conductivity_W_per_m_K": 94, "isotopically_pure_conductivity_W_per_m_K": 110, "conductivity_in_100_nm_grains_W_per_m_K": 31, "frequency_below_which_heat_is_carried_in_100_nm_grains_cm-1": {"50%": 150, "90%": 236}, "percent_of_heat_by_the_lowest_three_branches_in_100_nm_grains": 47, "lattice_thermal_diffusivity_mm2_per_s": 38, "isochoric_heat_capacity_MJ_per_m3_K": 2.44, "heat_carriers": {"median_free_path_nm": 240, "median_speed_km_per_s": 3.5, "median_lifetime_ps": 58, "percent_of_heat_capacity_that_carries_half_the_heat": 2.1}, "frequency_below_which_heat_is_carried_cm-1": {"50%": 97, "90%": 199}, "percent_of_heat_by_frequency_cm-1": {"0 to 50": 19, "50 to 75": 17, "75 to 100": 19, "100 to 125": 11, "125 to 150": 6, "150 to 175": 8, "175 to 200": 11, "200 to 225": 5, "225 to 250": 2, "over 250": 3}, "percent_of_heat_by_branch": {"1": 24, "2": 21, "3": 26, "4": 1, "5": 3, "6": 6, "7 to 24": 19}, "modes_that_carry_the_most_heat": [{"branch": 3, "at": "q = (1/11, 1/11, 0)", "equivalent_wavevectors": 12, "frequency_cm-1": 65, "speed_km_per_s": 6.8, "lifetime_ps": 210, "percent_of_heat": 6.0}, {"branch": 3, "at": "q = (1/11, 0, 0)", "equivalent_wavevectors": 6, "frequency_cm-1": 41, "speed_km_per_s": 6.2, "lifetime_ps": 320, "percent_of_heat": 4.6}, {"branch": 3, "at": "q = (2/11, 1/11, 0)", "equivalent_wavevectors": 24, "frequency_cm-1": 97, "speed_km_per_s": 6.2, "lifetime_ps": 100, "percent_of_heat": 4.0}, {"branch": 2, "at": "q = (1/11, 0, 0)", "equivalent_wavevectors": 6, "frequency_cm-1": 29, "speed_km_per_s": 4.3, "lifetime_ps": 520, "percent_of_heat": 3.6}, {"branch": 1, "at": "q = (1/11, 0, 0)", "equivalent_wavevectors": 6, "frequency_cm-1": 29, "speed_km_per_s": 4.3, "lifetime_ps": 520, "percent_of_heat": 3.6}, {"branch": 1, "at": "q = (2/11, 1/11, 0)", "equivalent_wavevectors": 24, "frequency_cm-1": 49, "speed_km_per_s": 4.1, "lifetime_ps": 150, "percent_of_heat": 2.5}, {"branch": 3, "at": "q = (2/11, 1/11, 1/11)", "equivalent_wavevectors": 24, "frequency_cm-1": 112, "speed_km_per_s": 6.3, "lifetime_ps": 59, "percent_of_heat": 2.2}, {"branch": 2, "at": "q = (1/11, 1/11, 0)", "equivalent_wavevectors": 12, "frequency_cm-1": 44, "speed_km_per_s": 4.5, "lifetime_ps": 150, "percent_of_heat": 1.9}], "heat_capacity_weighted_anharmonic_linewidth_percent_of_frequency": 0.23, "cubic_forces_at_classical_thermal_displacements_percent_of_harmonic": 14, "four_phonon_percent_of_heat_carrying_phonons_scattering": 5, "tunnelling_percent_of_conductivity": 0}, "measured": ["Measured on In0.25Ga0.75N (alloy, P63mc): thermal conductivity 2.8 W/(m K) (film, 608 nm, 295 K, time-domain thermoreflectance)."], "ground_state": {"method": "r²SCAN", "program": "dft", "energy_above_hull_meV_per_atom": 55, "magnetic_order": "none"}, "notes_on_the_results": {"notes": ["The conductivity would be 6% higher without four-phonon scattering, and 2% lower in the relaxation-time approximation.", "Our own correction for the longest sound waves, which phono3py's mesh samples poorly, gives 10% of the conductivity.", "By the fitted force constants, the lowest optical mode at Γ is 153 cm⁻¹, with 52% of its kinetic energy on In and 41% on Ga; and the lowest mode of the waves that double the cell, at R, is 103 cm⁻¹, with 75% of its kinetic energy on In and 17% on Ga.", "A separate calculation of its harmonic spectrum, by frozen waves, found no imaginary mode at its own wavevectors."]}, "run_times": {"this_property": ["Drawing of randomly displaced supercells: 1 s on 4 vCPUs (AMD EPYC).", "r²SCAN single point, 24 runs: from 7 s (40 atoms, 16 k-points) to 12 s (24 atoms, 60 k-points) on 16 vCPUs (AMD EPYC), summing to 3.9 min.", "r²SCAN single point, 58 runs: from 12 s (24 atoms, 24 k-points) to 48 s (40 atoms, 12 k-points) on 4 vCPUs, summing to 20 min.", "r²SCAN DFPT permittivity and Born charges with their ground state (8 atoms, 256 k-points, further k-points of its own for the field's response): 35 s on 4 vCPUs (AMD EPYC).", "phono3py and FourPhonon, phonon Boltzmann transport with three-phonon scattering and randomly sampled four-phonon processes, after a fit of force constants to given forces (8 atoms, 1,331 three-phonon q-points): 73 s on 16 vCPUs (AMD EPYC).", "Together these used 2.7 vCPU-hours."]}}